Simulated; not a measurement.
{"formula": "Na3Cr(AsO4)(CO3)", "space_group": "P2_1/m", "property": "electric field gradients and quadrupole couplings", "method": {"name": "r²SCAN+U (U = 1 eV on Cr)", "program": "dft", "known_error": "In our tests on 74 crystals, none a known magnet or with a U, 83 quadrupole couplings lay typically 10% from the measured ones, but small ones can be far off, and in four salts with nearly degenerate d orbitals Fe's Mössbauer splittings were mostly 1.6 to 3 times too large."}, "notes": ["The gradients are for atoms at rest. Vzz is the tensor's principal value of largest size. A coupling is the size of eQVzz/h, for the isotope's tabulated quadrupole moment Q (Stone, IAEA, INDC(NDS)-0833, 2021). A site's number counts its element's sites in the structure's order.", "The gradients are those of the magnetic state, whose order, uneven filling of the orbitals or slight distortion can give a site a gradient or an asymmetry that the structure's symmetry forbids. Where it makes a site's atoms differ, the largest is given. An NQR line leaves out the hyperfine field of that order, which would split it.", "The remaining notes are on the crystal's structure and ground state.", "In our tests on oxides, the gap in r²SCAN with a U missed measured ones by 0.5 eV on average, and was about as often too wide as too narrow.", "r²SCAN+U can choose the wrong magnetic order, or give one to a crystal that really has none."], "caution": "Some of these results are doubtful; see the notes after them.", "structure": {"cell": {"a": 5.232, "b": 6.712, "c": 9.21, "beta": 91.75}, "sites": [["Na", "2e", 0.2057, 0.25, 0.0869], ["Na", "4f", 0.2514, 0.4994, 0.745], ["Cr", "2e", 0.7716, 0.25, 0.6529], ["C", "2e", 0.7071, 0.25, 0.951], ["As", "2e", 0.3163, 0.25, 0.4196], ["O", "2e", 0.1869, 0.25, 0.5831], ["O", "2e", 0.4809, 0.25, 0.8948], ["O", "2e", 0.6417, 0.25, 0.4406], ["O", "2e", 0.7466, 0.25, 0.0895], ["O", "2e", 0.9045, 0.25, 0.868], ["O", "4f", 0.233, 0.0527, 0.3128]], "relaxed_in": "r²SCAN+U (U = 1 eV on Cr)", "starting_structure": "a calculated one from the Materials Project"}, "values": {"sites": {"Na1": {"Vzz_1e21_V_per_m2": 1.76, "asymmetry": 0.82, "isotope": "23Na", "quadrupole_coupling_size_MHz": 4.43, "highest_NQR_line_MHz": 2.45}, "Na2": {"Vzz_1e21_V_per_m2": -1.52, "asymmetry": 0.59, "isotope": "23Na", "quadrupole_coupling_size_MHz": 3.81, "highest_NQR_line_MHz": 2.01}, "Cr": {"Vzz_1e21_V_per_m2": -3.73, "asymmetry": 0.34, "isotope": "53Cr", "quadrupole_coupling_size_MHz": 13.5, "highest_NQR_line_MHz": 6.89}, "C": {"Vzz_1e21_V_per_m2": 3.03, "asymmetry": 0.17}, "As": {"Vzz_1e21_V_per_m2": -2.99, "asymmetry": 0.05, "Vzz_axis": "towards a neighbouring O", "isotope": "75As", "quadrupole_coupling_size_MHz": 22.5, "highest_NQR_line_MHz": 11.3}, "O1": {"Vzz_1e21_V_per_m2": 13.2, "asymmetry": 0.07, "isotope": "17O", "quadrupole_coupling_size_MHz": 8.19, "highest_NQR_line_MHz": 2.46}, "O2": {"Vzz_1e21_V_per_m2": -12.0, "asymmetry": 0.95, "isotope": "17O", "quadrupole_coupling_size_MHz": 7.46, "highest_NQR_line_MHz": 1.99}, "O3": {"Vzz_1e21_V_per_m2": 11.5, "asymmetry": 0.33, "isotope": "17O", "quadrupole_coupling_size_MHz": 7.1, "highest_NQR_line_MHz": 2.09}, "O4": {"Vzz_1e21_V_per_m2": 12.1, "asymmetry": 0.91, "isotope": "17O", "quadrupole_coupling_size_MHz": 7.49, "highest_NQR_line_MHz": 2.01}, "O5": {"Vzz_1e21_V_per_m2": 12.0, "asymmetry": 0.53, "isotope": "17O", "quadrupole_coupling_size_MHz": 7.42, "highest_NQR_line_MHz": 2.12}, "O6": {"Vzz_1e21_V_per_m2": 12.0, "asymmetry": 0.15, "isotope": "17O", "quadrupole_coupling_size_MHz": 7.42, "highest_NQR_line_MHz": 2.22}}}, "ground_state": {"method": "r²SCAN+U", "program": "dft", "energy_above_hull_meV_per_atom": 76, "magnetic_order": "antiferromagnetic"}, "notes_on_the_results": {"notes": ["By Löwdin's projections, As's p orbital along the axis of Vzz holds 0.68 electrons, and the two across it 0.68 each on average. These counts move charge from anions to cations, so they compare only between sites with like neighbours, and to about 0.03 electron. In our tests an imbalance of under 0.2 electron followed the gradient poorly.", "Where the asymmetry is near 1, Vzz's sign and axis say little.", "The remaining notes are on the crystal's structure and ground state.", "The electrons with a U may settle in several states, and this is the lowest that a search found in this cell."]}, "run_times": {"this_property": ["r²SCAN+U single point with electric field gradients (52 atoms, 60 k-points, spin-polarised): 84 s on 16 vCPUs (Intel Xeon).", "r²SCAN+U single point (52 atoms, 60 k-points, spin-polarised): 76 s on 16 vCPUs (Intel Xeon).", "Together these used 43 vCPU-minutes."]}}